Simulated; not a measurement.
{"formula": "C24H24N4O4Si", "space_group": "P-1", "property": "spin–orbit splittings at the band edges", "method": {"name": "r²SCAN with spin–orbit coupling", "program": "dft", "known_error": "In our tests on 11 semiconductors with no atom heavier than tellurium, r²SCAN's split-off energies were typically 5% under the measured ones (in Carrier and Wei, arXiv:cond-mat/0403409), while its gaps are usually too narrow, and its spin splittings have had only one test against measurement (Sakano et al., arXiv:1205.3005)."}, "notes": ["The bands, and so the gap, were made self-consistent with spin–orbit coupling, with no atom moved.", "The crystal has an inversion, which with time reversal keeps every level twofold, so no band's spins are split.", "Coordinates of k are in the reciprocal axes of the conventional cell.", "The remaining notes are on the crystal's structure and ground state.", "In a crystal of molecules, the gap in r²SCAN+rVV10 was typically 35 to 45% narrower than by G₀W₀ in our tests."], "values": {"r²SCAN_gap_without_the_coupling_eV": 3.25, "r²SCAN_gap_with_the_coupling_eV": 3.25, "valence_top_at": "near k = (0.38, 0.25, −0.08)", "conduction_bottom_at": "near k = (−0.27, 0.27, 0.02)", "valence_spin_splitting_meV": 0, "valence_spin_splitting_coefficient_α_eV_Å": 0, "conduction_spin_splitting_meV": 0, "conduction_spin_splitting_coefficient_α_eV_Å": 0}, "structure": {"cell": {"a": 7.572, "b": 8.728, "c": 8.982, "alpha": 80.79, "beta": 90.78, "gamma": 66.68}, "sites": [["N", "2i", 0.0254, 0.1887, 0.0406], ["N", "2i", 0.2313, 0.9439, 0.8942], ["H", "2i", 0.165, 0.0624, 0.3744], ["H", "2i", 0.1691, 0.3466, 0.3697], ["H", "2i", 0.1906, 0.8766, 0.62], ["H", "2i", 0.2157, 0.4352, 0.6121], ["H", "2i", 0.199, 0.6364, 0.3887], ["H", "2i", 0.2497, 0.2451, 0.8547], ["H", "2i", 0.3216, 0.3534, 0.0946], ["H", "2i", 0.3683, 0.7211, 0.4257], ["H", "2i", 0.3942, 0.1357, 0.1751], ["H", "2i", 0.4482, 0.526, 0.3592], ["H", "2i", 0.4788, 0.2608, 0.2633], ["H", "2i", 0.4589, 0.4154, 0.8908], ["Si", "1a", 0, 0, 0], ["C", "2i", 0.0422, 0.6837, 0.9101], ["C", "2i", 0.1852, 0.1028, 0.4792], ["C", "2i", 0.1896, 0.2614, 0.4766], ["C", "2i", 0.2018, -0.0028, 0.6166], ["C", "2i", 0.2148, 0.3114, 0.6118], ["C", "2i", 0.2259, 0.0484, 0.752], ["C", "2i", 0.2342, 0.2049, 0.7496], ["C", "2i", 0.289, 0.7474, 0.1935], ["C", "2i", 0.3295, 0.6498, 0.3508], ["C", "2i", 0.3895, 0.8056, 0.9406], ["C", "2i", 0.4101, 0.6985, 0.0819], ["C", "2i", 0.4411, 0.24, 0.1529], ["O", "2i", 0.102, 0.5563, 0.8601], ["O", "2i", 0.1343, 0.8876, 0.1727]], "relaxed_in": "r²SCAN+rVV10", "starting_structure": "a measured one from the Crystallography Open Database"}, "ground_state": {"method": "r²SCAN+rVV10", "program": "dft", "energy_above_hull_meV_per_atom": 201, "magnetic_order": "none"}, "notes_on_the_results": {"notes": ["Without the coupling, neither edge is a threefold level that lies clear of the other bands, so no split-off energy is given.", "The remaining notes are on the crystal's structure and ground state.", "Its volume ends 5% smaller than in the measured structure from which it began. The calculation leaves out thermal and zero-point expansion."]}, "run_times": {"this_property": ["r²SCAN single point, 2 runs (57 atoms): 9 s (3×3×3 k-mesh) and 13 s (80 k-points) on 16 vCPUs (AMD EPYC).", "r²SCAN single point with band energies, 3 runs (57 atoms, 3×3×3 k-mesh): from 10 s (bands at 15 k-points) to 33 s (bands at 108 k-points) on 16 vCPUs (AMD EPYC), summing to 57 s.", "r²SCAN+SOC single point with band energies (57 atoms, 3×3×3 k-mesh, with a search for the band edges over many further k-points): 34 s on 16 vCPUs (Intel Xeon).", "Together these used 30 vCPU-minutes."]}}